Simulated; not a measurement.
{"formula": "Cu2CdGeSe2S2", "space_group": "Fmm2", "property": "electronic permittivity and Born charges", "method": {"name": "HSE06 perturbation theory, with the ions held, on the structure from r²SCAN", "program": "dft", "known_error": "In our tests of HSE06 on 19 crystals without moments, the electronic permittivity was typically 2% from the measured one, and at worst 35% too low."}, "notes": ["The indices and the reflectance, at normal incidence, hold well below the gap and above the vibrations, and the polarisability is by Clausius and Mossotti's relation. A single permittivity is a mean over directions, and the single index and the reflectance follow from the mean electronic permittivity. The principal indices are listed lowest first, and the birefringence is their spread.", "Tensors have x along a and y in the plane of a and b, and a Born tensor is that of the atom at its site's listed position, with a row for each direction of the field.", "The structure's stability wasn't tested in HSE06.", "The remaining notes are on the crystal's structure and ground state.", "r²SCAN puts Cu's and Ag's filled d levels too high, so such a compound's gap is typically 0.6 to 1.1 eV too narrow, and can close."], "caution": "Some of these results are doubtful; see the notes after them.", "structure": {"cell": {"a": 7.944, "b": 7.976, "c": 10.792}, "sites": [["Cu", "8b", 0.25, 0.25, 0], ["Cd", "4a", 0, 0, 0.228], ["Ge", "4a", 0, 0, 0.7329], ["Se", "8c", 0, 0.2324, 0.8714], ["S", "8d", 0.2248, 0, 0.6024]], "relaxed_in": "r²SCAN", "starting_structure": "a calculated one from the Open Quantum Materials Database"}, "values": {"electronic_permittivity": 7.49, "refractive_index": 2.74, "principal_refractive_indices": [2.672, 2.747, 2.788], "birefringence": 0.115, "reflectance_below_the_gap": 0.216, "electronic_polarisability_Å3_per_formula_unit": 27.9, "electronic_permittivity_tensor": [[7.14, 0, 0], [0, 7.55, 0], [0, 0, 7.77]], "born_charges_e": [{"site": "Cu", "mean": 0.85, "tensor": [[0.93, 0.24, 0], [-0.14, 0.77, 0], [0, 0, 0.85]]}, {"site": "Cd", "mean": 2.37, "tensor": [[2.62, 0, 0], [0, 2.6, 0], [0, 0, 1.9]]}, {"site": "Ge", "mean": 2.81, "tensor": [[2.71, 0, 0], [0, 2.7, 0], [0, 0, 3.0]]}, {"site": "Se", "mean": -1.56, "tensor": [[-1.01, 0, 0], [0, -2.14, 0.04], [0, -0.12, -1.54]]}, {"site": "S", "mean": -1.88, "tensor": [[-2.58, 0, 0.09], [0, -1.28, 0], [0.25, 0, -1.77]]}]}, "ground_state": {"method": "r²SCAN", "program": "dft", "energy_above_hull_meV_per_atom": 16, "magnetic_order": "none"}, "notes_on_the_results": {"notes": ["The field's first k-mesh was too coarse, so HSE06's response is from a finer one.", "Where the gap without exact exchange is narrow or closed, as it is here, HSE06's electronic permittivity can be far off."]}, "run_times": {"this_property": ["HSE06 single point (8 atoms, 4×4×4 k-mesh): 28 s on 16 vCPUs (AMD EPYC).", "HSE06 DFPT permittivity and Born charges with their ground state (8 atoms, 4×4×4 k-mesh): 13 min on 16 vCPUs (AMD EPYC).", "HSE06 DFPT permittivity and Born charges with their ground state (8 atoms, 6×6×6 k-mesh, 8×8×8 k-mesh for the field's response in a reduced basis, 10×10×10 k-mesh for the sum of the electric susceptibility, 3×3×3 k-mesh for the exact exchange in that response): 27 min on 32 vCPUs (AMD EPYC).", "Together these used 18 vCPU-hours."]}}